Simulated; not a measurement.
{"what": "One Xe atom of 14.3 eV hits bare Pt(111), at 45° from the normal, as an ion from a plasma would", "aimed_at": "point 21 of an evenly scattered sequence, travelling at 196° from the x axis", "series": "Other records change one of the energy, the projectile, the angle, the aim and the surface.", "method": "Born–Oppenheimer dynamics on r²SCAN forces from plane-wave PAW DFT in VASP, at a cutoff of 400 eV, with the PAW files Pt and Xe_GW, the Γ point, Gaussian smearing of 0.2 eV and no dipole correction. Our script moved the atoms by velocity Verlet, with a varying time step. The slab was relaxed in r²SCAN, to forces of 0.02 eV/Å, and starts at rest, with no thermal or zero-point motion. The Xe arrives as a neutral atom with 14.3 eV far from the surface, and stands for an ion that has been neutralised on its way in. The atoms at the slab's back are on weak springs, with friction and a mass of at least 16 daltons, so that they take up the shock as a deep solid would. Atoms over 5.5 Å to the side of the first contact have a weaker friction, which takes up what would have spread sideways, unless the projectile has touched them or they're off their sites. Spin-polarised states are tried as atoms come loose, but only for H and for those with two or more unpaired electrons when free, and not always for fast ones, which can be taken out from 1 Å beyond a bond's length. If a trial's state is lower, and the atom or group that gains the moment is loose, that gets the difference back as motion, having been pulled back by too high a state. Otherwise the difference is lost. Whatever comes clear of the slab is taken out of the cell, and its energy is corrected for the rest of its way by calculating it and the slab apart. The run ends 60 fs after the last atom had 1 eV or was on its way out, or at a limit of time or steps. It goes on for up to 510 fs after the hardest collision while a halogen, or a projectile heavier than He, is driven in and most of the energy is potential, since it may then rebound. If a bond has changed, an atom other than H is over 2 Å from its place, or the slab has gained or lost an atom, it's then relaxed with its back held, which is a sudden quench.", "surface": "The slab was cut from the bulk crystal, with 5 atomic layers. The lowest 2 are held at the bulk's places. For this impact it was repeated sideways, to 2.33 times the area. The cell is Pt₁₄₀, over 187 Å², and 9.0 Å thick. Here only 28 atoms count as its back, and the rest are free.", "known_errors": "This is one trajectory, and no yield or mean. The first collision changes smoothly with the aim and the energy, but what leaves and what damage stays can change wholly with a shift of a few tenths of an Å, as a real surface's vibrations would bring. The surface is undamaged, where one under a plasma is soon disordered. The electrons stay in their ground state, so an ion's neutralisation energy and any heating of the electrons are left out. The usual cells' sizes and frictions were tested with the learned potential NEP89 and a ZBL repulsion, on 780 impacts of Ar at 25 to 75 eV on 13 surfaces, against cells of about 800 to 1,500 atoms, which for the amorphous ones were wider but no deeper. The projectile's fate was the same in 97%, and the energy that it kept differed by a mean 0.4% of the impact's. Where either cell lost an atom off its top, both lost as many in about 70%. The counts of broken bonds differed by 28% of their mean. In r²SCAN this method passed our check against measured scattering and trapping of noble gases on Pt and W, which doesn't test damage or sputtering. For Xe of 4 to 14 eV on Pt(111), the 89 of 96 trajectories that left at the measured angles lost a mean 47% of their energy, against 53% measured at 800 K (Rettner, Barker and Bethune, Phys. Rev. Lett. 67, 2183 (1991), read off a later replot). Their mean error was 11% of the loss, and 34% of its larger changes, of which 94% had the right sign. That met the mark that we had set beforehand. Of He atoms of 8, 15 and 25 eV on W(100), in a narrower cell of 64 atoms with the c(2×2) reconstruction, 0 of 32, 4 of 32, 9 of 32 weren't reflected, which a thin slab and a short run overstate, against 1%, 6%, 20% measured (van Gorkum and Kornelsen, Radiat. Eff. 52, 25 (1980)). That met the mark that we had set beforehand.", "depths": "Depths count down from the host's top, which is the highest atom of its own elements in the slab at rest, outside any loose molecule, and are negative above that. Bonds are judged by distance.", "first_atoms_near_the_line_of_flight_in_r²SCAN": [{"atom": "Pt", "depth_Å": 0.0, "off_the_line_by_Å": 1.69, "bonded_to": "9 Pt", "its_shortest_bond_Å": 2.77, "Bader_charge_e": -0.05}, {"atom": "Pt", "depth_Å": 0.0, "off_the_line_by_Å": 0.41, "bonded_to": "9 Pt", "its_shortest_bond_Å": 2.77, "Bader_charge_e": -0.05}, {"atom": "Pt", "depth_Å": 2.33, "off_the_line_by_Å": 1.67, "bonded_to": "12 Pt", "its_shortest_bond_Å": 2.78, "Bader_charge_e": 0.04}, {"atom": "Pt", "depth_Å": 2.33, "off_the_line_by_Å": 1.54, "bonded_to": "12 Pt", "its_shortest_bond_Å": 2.77, "Bader_charge_e": 0.04}], "outcome_in_r²SCAN": "The Xe is reflected, and keeps 8.57 eV (59.9% of its energy). Nothing else leaves within 308 fs. No bond is left broken or new.", "the_trajectory_in_r²SCAN": {"fs": 308, "steps": 85, "the_projectile's_greatest_depth_Å": -1.75, "its_closest_approaches_Å": {"Pt": 2.09}, "what_came_clear": [{"what": "Xe", "through": "the top", "clear_after_fs": 250, "kinetic_energy_far_away_eV": 8.57, "degrees_from_the_normal": 51, "turned_by_degrees": 84, "cost_of_the_rest_of_its_way_when_taken_out_eV": 0.03}], "greatest_kinetic_energy_of_one_of_the_slab's_atoms_eV": {"Pt": {"in_the_trajectory": 2.07, "from_a_head-on_collision_of_two_free_atoms": 13.75}}, "where_the_energy_is_at_the_end_eV": {"the_motion_of_all_that_left": 8.57, "the_motion_of_all_that_stayed": 2.45, "potential_energy": 2.17, "taken_up_by_friction": 1.1, "lost_by_the_total's_error": 0.01}, "some_steps": {"columns": ["fs", "the projectile's depth, Å", "its kinetic energy, eV", "its nearest atom, Å", "the slab's kinetic energy, eV", "the potential energy, eV"], "rows": [[1.3, -4.26, 14.37, "Pt 4.45", 0.0, -0.07], [16.5, -3.77, 14.4, "Pt 4.05", 0.0, -0.1], [30.6, -3.3, 14.41, "Pt 3.47", 0.0, -0.11], [44.8, -2.84, 14.31, "Pt 2.91", 0.0, -0.01], [59.0, -2.39, 13.61, "Pt 2.42", 0.01, 0.67], [74.2, -1.98, 10.45, "Pt 2.10", 0.41, 3.46], [77.5, -1.92, 9.85, "Pt 2.09", 0.72, 3.75], [91.4, -1.78, 9.42, "Pt 2.32", 2.11, 2.74], [128.8, -2.03, 7.97, "Pt 2.37", 3.19, 3.11], [165.8, -2.83, 8.63, "Pt 3.41", 2.38, 3.2], [202.2, -3.65, 8.67, "Pt 3.93", 2.1, 3.33], [238.6, -4.47, 8.62, "Pt 4.53", 1.97, 3.19], [284.4, null, null, null, 2.29, 2.54]]}}, "the_hardest_collision": {"about": "The step with the greatest force on the projectile, before anything had left. Its potential energy counts from the slab at rest and the projectile far away, and is a single point in each method on r²SCAN's structures. ", "fs": 77.5, "depth_Å": -1.92, "nearest_atom": "Pt", "distance_Å": 2.09, "r²SCAN_force_eV_per_Å": 15.5, "the_projectile's_kinetic_energy_eV": 9.85, "potential_energy_eV": {"r²SCAN": 3.75, "r²SCAN+rVV10": 3.43, "PBEsol": 3.21, "RPBE": 4.55}, "the_methods'_spread": "1.34 eV, which is 9% of the impact's energy", "potential_energy_in_tests_eV": {"r²SCAN with a cutoff of 600 eV": 3.74}}, "starting_structure": {"about": "36 atoms at and beneath the first contact, relaxed in r²SCAN. All places are in Cartesian Å, with x and y from the aim, and z from the host's top. The line of flight crosses x = y = 0 at z = 2.00.", "cell": [[14.422, 2.776, 0.0], [-9.615, 11.102, 0.0], [0.0, 0.0, 23.0]], "atoms": ["Pt 2.62 1.82 0.00", "Pt 0.22 -2.34 0.00", "Pt -2.18 -0.95 0.00", "Pt -2.18 1.82 0.00", "Pt 5.03 0.43 0.00", "Pt 2.63 -3.73 0.00", "Pt 2.62 4.60 0.00", "Pt 5.03 3.21 0.00", "Pt 0.22 -5.12 0.00", "Pt -4.59 0.43 0.00", "Pt 0.22 5.98 0.00", "Pt 0.22 0.44 0.00", "Pt 2.62 -0.96 0.00", "Pt 0.22 3.21 0.00", "Pt 5.03 -2.34 0.00", "Pt -2.18 -3.73 0.00", "Pt -2.18 4.60 0.00", "Pt 1.83 0.43 -2.33", "Pt -0.58 -0.95 -2.33", "Pt -0.58 1.82 -2.33", "Pt 1.82 -2.34 -2.33", "Pt 1.82 3.21 -2.33", "Pt 4.23 -0.95 -2.33", "Pt 4.23 1.82 -2.33", "Pt -2.98 0.44 -2.33", "Pt -0.58 -3.73 -2.33", "Pt -0.58 4.60 -2.33", "Pt -2.98 -2.34 -2.33", "Pt -2.98 3.21 -2.33", "Pt 4.23 -3.73 -2.33", "Pt 4.23 4.60 -2.33", "Pt 1.02 -0.95 -4.62", "Pt 1.02 1.83 -4.62", "Pt 3.43 0.44 -4.62", "Pt -1.38 0.44 -4.62", "Pt 3.43 -2.34 -4.62"]}, "run_times": ["r²SCAN relaxation in VASP (140 atoms): 4,048 s on 32 vCPUs (AMD EPYC).", "single points of a free atom or molecule in VASP, in several spin states (r²SCAN), 2 runs (1 atoms): 43 to 139 s each on 16 vCPUs (AMD EPYC).", "a leg of a r²SCAN trajectory in VASP, 2 runs (141 atoms): 2,264 to 12,078 s each on 32 vCPUs (AMD EPYC, Intel Xeon).", "single points in VASP (r²SCAN, r²SCAN+rVV10, PBEsol, RPBE), 2 runs (140 to 141 atoms): 1,103 to 1,139 s each on 32 vCPUs (AMD EPYC, Intel Xeon).", "single points of a free atom or molecule in VASP, in several spin states (r²SCAN, r²SCAN+rVV10, PBEsol, RPBE) (1 atoms): 111 s on 16 vCPUs (AMD EPYC).", "r²SCAN single point in VASP, with Bader's charges by critic2 (140 atoms): 1,088 s on 32 vCPUs (Intel Xeon).", "single point in VASP (r²SCAN), 2 runs (140 to 141 atoms): 1,710 to 1,771 s each on 32 vCPUs (AMD EPYC)."]}